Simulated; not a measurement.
{"formula": "C8H9NO2S", "space_group": "P-1", "property": "spin–orbit splittings at the band edges", "method": {"name": "r²SCAN with spin–orbit coupling", "program": "dft", "known_error": "In our tests on 11 semiconductors with no atom heavier than tellurium, r²SCAN's split-off energies were typically 5% under the measured ones (in Carrier and Wei, arXiv:cond-mat/0403409), while its gaps are usually too narrow, and its spin splittings have had only one test against measurement (Sakano et al., arXiv:1205.3005)."}, "notes": ["The bands, and so the gap, were made self-consistent with spin–orbit coupling, with no atom moved.", "The crystal has an inversion, which with time reversal keeps every level twofold, so no band's spins are split.", "Coordinates of k are in the reciprocal axes of the conventional cell.", "The remaining notes are on the crystal's structure and ground state.", "In a crystal of molecules, the gap in r²SCAN+rVV10 was typically 35 to 45% narrower than by G₀W₀ in our tests."], "values": {"r²SCAN_gap_without_the_coupling_eV": 3.4, "r²SCAN_gap_with_the_coupling_eV": 3.4, "valence_top_at": "near k = (0.51, 0.35, −0.1)", "conduction_bottom_at": "zone-boundary point k = (0.5, 0, 0.5)", "valence_spin_splitting_meV": 0, "valence_spin_splitting_coefficient_α_eV_Å": 0, "conduction_spin_splitting_meV": 0, "conduction_spin_splitting_coefficient_α_eV_Å": 0}, "structure": {"cell": {"a": 6.599, "b": 7.992, "c": 8.425, "alpha": 80.2, "beta": 65.99, "gamma": 77.15}, "sites": [["C", "2i", -0.0008, 0.2896, 0.4916], ["C", "2i", 0.0093, 0.824, 0.3629], ["C", "2i", 0.1714, 0.6845, 0.5731], ["C", "2i", 0.188, 0.9136, 0.2813], ["C", "2i", 0.3536, 0.772, 0.486], ["C", "2i", 0.3614, 0.8864, 0.3404], ["C", "2i", 0.3725, 0.5542, 0.8127], ["C", "2i", 0.385, 0.7247, 0.8635], ["H", "2i", 0.0328, 0.1072, 0.1498], ["H", "2i", 0.1239, 0.1553, 0.6859], ["H", "2i", 0.1408, 0.357, 0.4244], ["H", "2i", 0.2345, 0.9716, 0.0211], ["H", "2i", 0.3021, 0.1225, 0.1114], ["H", "2i", 0.3615, 0.4595, 0.9252], ["H", "2i", 0.4898, 0.7536, 0.5308], ["H", "2i", 0.5007, 0.9571, 0.2759], ["H", "2i", 0.4693, 0.4912, 0.2925], ["O", "2i", 0.2259, 0.851, 0.881], ["O", "2i", 0.4398, 0.274, 0.1128], ["N", "2i", 0.1923, 0.0369, 0.1323], ["S", "2i", 0.1353, 0.5446, 0.7643]], "relaxed_in": "r²SCAN+rVV10", "starting_structure": "a measured one from the Crystallography Open Database"}, "ground_state": {"method": "r²SCAN+rVV10", "program": "dft", "energy_above_hull_meV_per_atom": 156, "magnetic_order": "none"}, "notes_on_the_results": {"notes": ["Without the coupling, neither edge is a threefold level that lies clear of the other bands, so no split-off energy is given."]}, "run_times": {"this_property": ["r²SCAN single point, 2 runs (42 atoms): 5 s (24 k-points) and 13 s (120 k-points) on 16 vCPUs (AMD EPYC).", "r²SCAN single point with band energies, 2 runs (42 atoms, 24 k-points): 8 s (bands at 30 k-points) and 19 s (bands at 106 k-points) on 16 vCPUs (AMD EPYC).", "r²SCAN+SOC single point with band energies (42 atoms, 24 k-points, with a search for the band edges over many further k-points): 19 s on 16 vCPUs (AMD EPYC).", "Together these used 17 vCPU-minutes."]}}